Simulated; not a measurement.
{"step": "Si• + NH₃ → Si–NH₂ + H", "site": "a dangling bond on Si, backed by two Si and one O", "place": "0.6 Å into the Si from interface 2, the lower (001) face of Si under HfO₂", "stack": "HfO₂ on Si(001)", "series": ["a molecule that passivates one dangling bond and frees an H atom (at H122, a dangling bond on Si, backed by two Si and one O) in a stack of HfO₂ on Si(001), by the molecule", "the step X• + NH₃ → X–NH₂ + H (X is the site's own atom), at the dangling bonds in a stack of HfO₂ on Si(001)"], "model": "The clean cell has 237 atoms and is 10.9 × 10.9 Å in the plane. It repeats 17 Å of Si and 14 Å of amorphous HfO₂, with no vacuum. The cell is a periodic stack of 17 Å of Si(001), at its own r²SCAN lattice in the plane, and 14 Å of amorphous HfO₂, of about 10.0 g/cm³. The channel's two faces have 24 Si–O and 4 Si–H bonds, and 2 Si–Si between their own atoms. The film has just enough oxygen to close every shell. The learned potentials NEP89 and PET-MAD melted the film and cooled it over about 160 ps, with restraints that kept the faces' chosen bonds, the layers and a small dipole, and kept it from crystallising. It was chosen from several such quenches for a clean gap and a weak field in the channel, in r²SCAN. r²SCAN made and undid 24 defects in it, to let it settle, and relaxed its atoms and its period. A real interface has many local structures, and this is only one model.", "method": "Plane-wave PAW DFT in our DFT code, with waves that fade out about a cutoff of 510 eV and end at 561, the one k-point (¼, ¼, ¼) and 0.01 eV of Gaussian smearing. A model of springs sketched routes for this step, with its possible partners and the sides from which they meet. PET-MAD and another learned potential followed those, and proposed 4 routes. The meta-GGA r²SCAN took a single point at each one's top, and relaxed the ends of each, with all atoms free in a fixed lattice. It ran a climbing-image nudged elastic band of five inner images on 1 of them. The screened hybrid HSE06 then relaxed that route's ends and band again. The values in the double range-separated hybrid HISS and the long-range corrected hybrid LC-ωPBE are single points on HSE06's structures. The values in r²SCAN+rVV10 and the GGA RPBE are single points on r²SCAN's structures. The periodic images of each stage's fitted dipole are removed by this study's own model of layered dielectrics. Every functional's start, top and end were solved with a search for lower electronic states. This is one step at one site of one model, and another mechanism can be lower. The energies have no vibrations, tunnelling or temperature.", "known_errors": "Against 10 measured activation energies of H₂'s reaction with dangling bonds and of the H's loss, with zero-point terms, HSE06 was 0.35 eV off on average (16% of their size). That missed our marks, but beat predicting no change between like cases. The others' mean misses were: HISS 0.36 eV (17%), r²SCAN 0.39 eV (18%). At the Si and Ge of a channel, its barriers counted from H₂ in the gas were on average 0.33 eV too low (21%), and its energies to free an H atom 0.48 eV too high (18%). Some of the measured barriers count from H₂ dissolved in the oxide, which could move that first error by 0.1 eV (6%) either way. Those are all in Si, SiGe, SiC or SiO₂, and no other material's, passivant's or step's energy was checked. In 162 cases drawn at random, a wider search from another seed found a top over 0.1 eV lower in r²SCAN for 11, by up to 1.05 eV (65% of its barrier). In 124 cases, VASP's r²SCAN barrier on the same structures differed by 0.01 eV on average (0.9%). A site alone was relaxed once from the clean stack's structure, with no search for lower forms. ", "notes": ["In HSE06 and r²SCAN the step between the relaxed ends differs from its name, as Si4–N238 is bonded at both ends.", "In HSE06 and r²SCAN the H that is given off ends bonded to Si10, and not as a free atom.", "In HSE06, HISS, r²SCAN, r²SCAN+rVV10 and RPBE the start has an electron in the stack's own bands, or on atoms further from the site. Its energy then may depend on this thin cell, so no barrier or reaction energy uses it.", "In LC-ωPBE the start has spin or a change of bonds elsewhere in the stack. Its energy then depends on this thin cell, so no barrier or reaction energy uses it."], "conventions": "The reaction energy is the end's less the start's. Each is this route's own local minimum, with the reactants or the products side by side, and their lowest form can lie well under it. Atoms keep their numbers in the clean stack, but for added ones and the site's own H, which follow those, and z runs across the layers. Each near atom is given in one periodic image, so a bond may cross the cell's edge. An IAO charge is an atom's charge in our DFT code's intrinsic atomic orbitals.", "bonds_in_HSE06": {"broken": ["N238–H241"], "formed": ["Si10–H241", "Hf179–N238"]}, "reverse_barrier_eV": {"HSE06": 0.54, "HISS": 0.68, "LC-ωPBE": 0.7, "r²SCAN": 0.54, "r²SCAN+rVV10": 0.54, "RPBE": 0.35}, "eV over the neutral dangling bond alone and NH₃ in the gas": {"top": {"HSE06": 0.52, "HISS": 0.61, "LC-ωPBE": 0.69, "r²SCAN": 0.21, "r²SCAN+rVV10": -0.07, "RPBE": 0.92}, "end": {"HSE06": -0.02, "HISS": -0.07, "LC-ωPBE": 0.0, "r²SCAN": -0.33, "r²SCAN+rVV10": -0.61, "RPBE": 0.57}}, "paths": {"HSE06": {"distance_along_it_angstrom": [0.0, 0.93, 1.87, 2.52, 3.34, 4.21, 5.21], "uncorrected_energy_eV": [0.0, 0.04, 0.21, 1.41, 1.06, 0.91, 0.85], "lengths_angstrom": {"Si4–N238": [1.86, 1.86, 1.88, 1.77, 1.71, 1.76, 1.76], "Si10–H241": [3.38, 3.16, 2.68, 1.92, 1.57, 1.58, 1.58], "Hf179–N238": [3.29, 3.28, 3.43, 3.43, 3.0, 2.7, 2.7], "N238–H241": [1.02, 1.02, 1.03, 1.52, 2.45, 2.61, 2.71]}}, "r²SCAN": {"distance_along_it_angstrom": [0.0, 0.66, 1.59, 2.21, 3.03, 3.86, 4.71], "uncorrected_energy_eV": [0.0, 0.03, 0.21, 1.28, 0.91, 0.78, 0.72], "lengths_angstrom": {"Si4–N238": [1.86, 1.86, 1.88, 1.78, 1.72, 1.77, 1.76], "Si10–H241": [3.35, 3.12, 2.65, 1.92, 1.57, 1.58, 1.58], "Hf179–N238": [3.25, 3.28, 3.42, 3.42, 2.92, 2.64, 2.66], "N238–H241": [1.02, 1.02, 1.03, 1.52, 2.47, 2.61, 2.7]}}}, "hydrogen's_vibrations_in_r²SCAN": {"moving_atoms_with_all_others_held": ["H241"], "harmonic_modes_per_cm": {"start": [1011, 1183, 3272], "top": ["1131i", 790, 858], "end": [430, 587, 1633]}, "zero_point_energy_to_add_eV": {"barrier": {"H": -0.237, "D": -0.167}, "reverse_barrier": {"H": -0.062, "D": -0.044}, "reaction_energy": {"H": -0.175, "D": -0.123}}}, "rates": {"about": "Estimates as (kT/h) exp(−barrier/kT), with any zero-point term above, and with no entropy or tunnelling. They are for atoms that already lie as at that end, so the supply of a reactant isn't in them. A barrier under 0.15 eV has none, nor has a path with no top between its ends, or an end that is held or that lies over a dip. The isotope ratio is from the harmonic partition functions of the modes above. An error of 0.1 eV is a factor of 18 at 125 °C, and of 6 at 400 °C.", "reverse at 125 °C": {"log10_per_second": {"HSE06": 6.9, "HISS": 5.1, "LC-ωPBE": 4.8, "r²SCAN": 6.9, "r²SCAN+rVV10": 6.9, "RPBE": 9.3}, "spread_in_decades": 4.5, "rate_over_that_with_D_for_every_moving_H": 2.0}, "reverse at 400 °C": {"log10_per_second": {"HSE06": 9.6, "HISS": 8.5, "LC-ωPBE": 8.4, "r²SCAN": 9.6, "r²SCAN+rVV10": 9.6, "RPBE": 11.0}, "spread_in_decades": 2.6, "rate_over_that_with_D_for_every_moving_H": 1.6}}, "electrons_in_HSE06": {"gap of Si, eV": 1.13, "start": {"iao_charges": {"N238": -0.7, "H239": 0.33, "H240": 0.33, "H241": 0.34, "Si4": 0.9}, "hirshfeld_spins": {"Si83": 0.02, "Si75": 0.02, "Si80": 0.02, "Si86": 0.02}}, "top": {"iao_charges": {"N238": -0.79, "H239": 0.32, "H240": 0.3, "H241": 0.07, "Si4": 0.93}, "hirshfeld_spins": {"H241": 0.15, "N238": 0.13, "Si21": 0.11, "Si10": 0.1}, "localised orbitals over the valence edge of Si": [{"eV": 0.93, "spin": "up", "filling": 1.0, "largest_shares": {"H241": 0.17, "Si21": 0.12, "N238": 0.08, "Si7": 0.08}}]}, "end": {"iao_charges": {"N238": -0.89, "H239": 0.3, "H240": 0.29, "H241": -0.12, "Si4": 0.97}, "hirshfeld_spins": {"Si21": 0.2, "Si7": 0.14, "H241": 0.13, "Si10": 0.12}, "localised orbitals over the valence edge of Si": [{"eV": 0.03, "spin": "up", "filling": 1.0, "largest_shares": {"Si21": 0.17, "H241": 0.12, "Si7": 0.1, "Si10": 0.1}}, {"eV": 0.98, "spin": "down", "filling": 0.0, "largest_shares": {"Si21": 0.17, "H241": 0.13, "Si7": 0.11, "Si10": 0.09}}]}}, "ends_in_HSE06": {"start": [{"atom": "N238", "bonds_angstrom": {"H241": 1.022, "H240": 1.029, "H239": 1.045, "Si4": 1.86}, "bond_angles_degrees": [105.2, 106.6, 109.2, 109.8, 112.8, 113.1]}, {"atom": "H239", "bonds_angstrom": {"N238": 1.045}}, {"atom": "H240", "bonds_angstrom": {"N238": 1.029}}, {"atom": "H241", "bonds_angstrom": {"N238": 1.022}}, {"atom": "Si4", "bonds_angstrom": {"O117": 1.622, "N238": 1.86, "Si12": 2.303, "Si11": 2.308}, "bond_angles_degrees": [103.6, 106.2, 106.4, 107.2, 108.1, 123.7]}], "end": [{"atom": "N238", "bonds_angstrom": {"H240": 1.017, "H239": 1.025, "Si4": 1.757, "Hf179": 2.699}, "bond_angles_degrees": [86.6, 102.3, 106.6, 109.5, 110.1, 137.1]}, {"atom": "H239", "bonds_angstrom": {"N238": 1.025}}, {"atom": "H240", "bonds_angstrom": {"N238": 1.017}}, {"atom": "H241", "bonds_angstrom": {"Si10": 1.584}}, {"atom": "Si4", "bonds_angstrom": {"O117": 1.632, "N238": 1.757, "Si11": 2.337, "Si12": 2.346}, "bond_angles_degrees": [101.8, 104.3, 110.0, 111.3, 113.9, 114.4]}]}, "near_atoms_in_HSE06_angstrom": {"start": {"H241": [0.41, 0.9, -0.82], "N238": [-0.28, 1.59, -1.13], "Si10": [0.48, -1.75, 1.28], "H240": [-0.98, 1.07, -1.67], "H239": [0.25, 2.23, -1.76], "Si7": [2.34, -0.88, 0.07], "Si4": [-1.11, 2.47, 0.28], "O125": [2.15, -0.43, -1.49], "Si20": [-0.91, -0.41, 2.64], "Si2": [-1.11, -2.77, -0.11], "O118": [-2.3, -1.66, -0.37], "Si11": [-2.39, 0.89, 1.37], "O120": [-0.41, -2.88, -1.57], "Si15": [3.19, 0.96, 1.24], "O134": [-1.97, 0.04, -3.1], "Si3": [-3.54, -0.65, -0.01], "Hf143": [-0.67, -1.74, -3.18], "O197": [0.46, -0.04, -3.67], "Si12": [0.5, 3.76, 1.31], "O117": [-2.11, 3.51, -0.46], "O181": [1.21, 3.26, -2.86], "Hf179": [-0.93, 1.27, -4.34], "O116": [3.01, 3.77, -0.63], "O202": [-1.52, 3.06, -3.4], "Hf153": [3.19, 3.17, -3.11], "Si1": [-3.32, 4.62, -0.25], "Si18": [-0.96, 5.1, 2.57], "Hf211": [-0.09, 4.57, -3.68]}, "top, those over 0.1 Å from the start": {"H241": [0.0, 0.0, 0.0], "N238": [-0.37, 1.2, -0.85], "Si10": [0.38, -1.51, 1.12], "H240": [-1.01, 0.75, -1.51], "H239": [0.47, 1.49, -1.35], "Si4": [-1.18, 2.35, 0.22], "O125": [2.29, -0.41, -1.53], "Si20": [-1.01, -0.39, 2.64], "O118": [-2.42, -1.72, -0.41], "Si11": [-2.51, 0.89, 1.39], "Si12": [0.39, 3.69, 1.26], "O181": [1.25, 3.1, -3.04], "Hf179": [-0.8, 1.34, -4.26], "O116": [2.93, 3.73, -0.7], "Hf211": [0.0, 4.6, -3.51]}, "end, those over 0.1 Å from the start": {"H241": [0.09, -0.6, 0.02], "N238": [-0.3, 1.64, -1.46], "Si10": [0.42, -1.68, 1.14], "H240": [0.11, 0.74, -1.19], "H239": [0.47, 2.23, -1.78], "Si7": [2.48, -0.96, 0.05], "Si4": [-1.08, 2.36, -0.06], "O125": [2.31, -0.54, -1.5], "Si2": [-1.16, -2.86, -0.12], "O118": [-2.38, -1.8, -0.4], "Si11": [-2.33, 0.87, 1.24], "O120": [-0.45, -3.0, -1.58], "O134": [-2.04, -0.07, -3.14], "Hf143": [-0.74, -1.79, -3.13], "O197": [0.48, -0.14, -3.6], "Si12": [0.43, 3.66, 1.18], "O181": [1.28, 3.34, -2.97], "Hf179": [-0.88, 1.25, -4.06]}}, "run_times": ["r²SCAN relaxation in our DFT code (237 atoms): 120 s on 16 vCPUs (AMD EPYC).", "r²SCAN single point with a search for lower states in our DFT code, 5 runs (236 to 240 atoms): 243 to 2,692 s each on 16 vCPUs (AMD EPYC, Intel Xeon).", "sketches of the reaction's routes from a model of springs: 5 s on 2 vCPUs (AMD EPYC).", "searches for saddles and their ends with a learned potential, and not DFT (240 atoms): 173 s on one shared H100.", "r²SCAN single point in our DFT code, 4 runs (240 atoms): 114 to 216 s each on 16 vCPUs (AMD EPYC, Intel Xeon).", "r²SCAN relaxation of a reaction's end in our DFT code, 9 runs (236 to 240 atoms): 212 to 917 s each on 16 vCPUs (AMD EPYC, AMD EPYC 9755, Intel Xeon, Intel Xeon 6975P-C).", "search of the reaction's routes with the learned potential PET-MAD (240 atoms): 789 s on 16 vCPUs (Intel Xeon).", "r²SCAN elastic band in our DFT code (240 atoms): 2,673 s on 32 vCPUs (AMD EPYC 9755).", "HSE06 relaxation in our DFT code (237 atoms): 712 s on 16 vCPUs (AMD EPYC).", "HSE06 single point with a search for lower states in our DFT code (237 atoms): 1,194 s on 32 vCPUs (AMD EPYC).", "HSE06 relaxation of a reaction's end in our DFT code (240 atoms): 1,368 s on 32 vCPUs (AMD EPYC).", "HSE06 relaxation of a reaction's end in our DFT code (240 atoms): 41 s on one H100.", "HSE06 elastic band in our DFT code (240 atoms): 360 s on one H100.", "HSE06 single point with a search for lower states in our DFT code, 3 runs (240 atoms): 56 to 74 s each on one H100.", "HSE06 relaxation of a reaction's end in our DFT code (236 atoms): 31 s on one H200.", "HSE06 single point with a search for lower states in our DFT code (236 atoms): 48 s on one H200.", "HISS single point with a search for lower states in our DFT code, 2 runs (237 to 240 atoms): 1,365 to 3,900 s each on 32 vCPUs (AMD EPYC, Intel Xeon).", "HISS single point with a search for lower states in our DFT code, 2 runs (240 atoms): 70 to 74 s each on one H100.", "HISS single point with a search for lower states in our DFT code (236 atoms): 65 s on one H200.", "RPBE single point with a search for lower states in our DFT code, 5 runs (236 to 240 atoms): 220 to 629 s each on 16 vCPUs (AMD EPYC, Intel Xeon).", "r²SCAN+rVV10 single point with a search for lower states in our DFT code, 5 runs (236 to 240 atoms): 256 to 867 s each on 16 vCPUs (AMD EPYC, Intel Xeon).", "LC-ωPBE single point with a search for lower states in our DFT code, 3 runs (240 atoms): 133 to 483 s each on one H100.", "LC-ωPBE single point with a search for lower states in our DFT code, 2 runs (236 to 237 atoms): 134 to 148 s each on one H200.", "r²SCAN displacements of hydrogen in our DFT code, 3 runs (240 atoms): 583 to 1,317 s each on 16 vCPUs (AMD EPYC, Intel Xeon)."]}